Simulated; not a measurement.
{"formula": "K3Sr2RuO6", "space_group": "C2/m", "property": "refractive index and optical absorption", "method": {"name": "r²SCAN by independent particles, moved to HSE06's gap, without excitons, local fields, phonons or spin–orbit coupling", "program": "dft", "known_error": "We have no test on magnets, and in our tests on 54 other crystals with direct gaps over 1.2 eV, it missed the refractive index measured below the gap by 3% on average."}, "notes": ["In a magnet one shift for all transitions is crude, and those within an ion's own shell, which colour many such crystals, are missing.", "The onsets share the error of HSE06's gap. In our one test on a magnet of a 4d or 5d metal HSE06's gap was about 2 eV wider than the measured one, and in 44 magnetic insulators of 3d metals it missed by 0.7 eV on average.", "The remaining notes are on the crystal's structure and ground state.", "r²SCAN can choose the wrong magnetic order, or give one to a crystal that really has none."], "caution": "The crystal's structure or ground state is in some doubt; see the notes after the results.", "structure": {"cell": {"a": 6.044, "b": 10.469, "c": 6.413, "beta": 108.45}, "sites": [["K", "2a", 0, 0, 0], ["K", "4g", 0, 0.3376, 0], ["Sr", "4h", 0, 0.167, 0.5], ["Ru", "2d", 0, 0.5, 0.5], ["O", "4i", 0.2881, 0, 0.6866], ["O", "8j", 0.2001, 0.3629, 0.6887]], "relaxed_in": "r²SCAN", "starting_structure": "a calculated one from the Alexandria database"}, "values": {"refractive_index_at_long_wavelengths": 1.97, "electronic_permittivity": 3.87, "refractive_index_at_589_nm": 2.05, "refractive_index_at_589_nm_by_polarisation": {"nearly perpendicular to the ab plane": 2.01, "at 6° from a": 2.07, "along b": 2.08}, "birefringence_at_long_wavelengths": 0.053, "birefringence_at_589_nm": 0.067, "abbe_number": 13, "onset_of_direct_absorption_at_1_per_μm_eV": 3.15, "onset_above_band_gap_eV": 0.09, "onset_of_direct_absorption_at_10_per_μm_eV": 3.23, "direct_absorption_at_589_nm_per_μm": 0, "efficiency_of_an_ideal_solar_cell_0.5_μm_thick_by_direct_absorption_percent": 1.9}, "ground_state": {"method": "r²SCAN", "program": "dft", "energy_above_hull_meV_per_atom": 0, "magnetic_order": "antiferromagnetic"}, "notes_on_the_results": {"notes": ["Every transition is moved up by 1.34 eV, which makes the least direct gap 3.07 eV, as in HSE06. That is also its band gap, to within 0.02 eV.", "The transition across r²SCAN's least direct gap is forbidden or nearly so: its Kane energy 2|p|²/m is under 0.01 eV. No transition at that point up to 3.0 eV higher has a mean Kane energy of 1 eV.", "The polarisations' onsets lie close together: their spread, from where one reaches 1 per μm to where all do, is 0.04 eV.", "Up to 10 eV, the mean ε₂, smoothed by 0.1 eV, has 5 peaks, of which the lowest in energy and the most prominent are 1.4 at 3.3 eV, 5.9 at 4.3 eV, 5.2 at 6.5 eV and 5.0 at 7.6 eV.", "Sunlight (AM1.5G) offers 1.5 mA/cm² above the band gap of 3.06 eV, of which a film 500 nm thick on a mirror, with no reflection at its front, absorbs 0.8. With only the radiative loss of a perfect absorber with that gap, a film's efficiency would be 1.9%.", "The remaining notes are on the crystal's structure and ground state.", "Without a U, the gap in r²SCAN of a compound with moments on an open d shell can be several times too narrow.", "The ground state leaves out spin–orbit coupling, which is strong on Ru, and can change or remove the moments, and with them the order and any gap."]}, "run_times": {"this_property": ["HSE06 single point with band energies (24 atoms, 24 k-points, bands at 6 k-points, spin-polarised): 48 s on 16 vCPUs (AMD EPYC).", "r²SCAN single point with independent-particle optics (24 atoms, 108 k-points, 208 bands, k·p interpolation between the k-points, spin-polarised): 3.2 min on 16 vCPUs (Intel Xeon).", "r²SCAN single point with independent-particle optics (24 atoms, 108 k-points, 1 k-point for the optics, 66 empty bands, spin-polarised): 38 s on 16 vCPUs (AMD EPYC).", "Together these used 75 vCPU-minutes."]}}